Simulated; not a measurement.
{"formula": "AgInO2", "space_group": "P6_3/mmc", "property": "effective masses", "method": {"name": "r²SCAN without spin–orbit coupling or phonons, as the bare bands' conductivity masses, averaged over each edge's carriers at 300 K", "program": "The DFT code and BoltzTraP2 26.3.1"}, "notes": ["A carrier's mass is the harmonic mean over directions.", "The distance to the next band is the least at one k-point, among the states within 0.1 eV of the edge.", "Coordinates of k are in the reciprocal axes of the conventional cell.", "The remaining notes are on the crystal's structure and ground state.", "r²SCAN puts Cu's and Ag's filled d levels too high, so such a compound's gap is typically 0.8 to 1.5 eV too narrow, and can close."], "caution": "Some of these results are doubtful; see the notes after them.", "values": {"electron_mass_mₑ": 0.33, "electron_masses_by_direction_mₑ": {"in the ab plane": 0.37, "along c": 0.27}, "electron_density_of_states_mass_mₑ": 0.32, "effective_density_of_conduction_states_at_300_K_per_cm3": 4.6e+18, "conduction_bottom_at": "Γ", "distance_to_the_next_conduction_band_eV": 1.36, "hole_mass_mₑ": 2.0, "hole_masses_by_direction_mₑ": {"in the ab plane": 1.8, "along c": 2.8}, "hole_density_of_states_mass_mₑ": 13, "effective_density_of_valence_states_at_300_K_per_cm3": 1.2e+21, "valence_top_at": "M", "distance_to_the_next_valence_band_eV": 0.0}, "structure": {"cell": {"a": 3.284, "c": 12.634}, "sites": [["Ag", "2c", "1/3", "2/3", 0.25], ["In", "2a", 0, 0, 0], ["O", "4f", "1/3", "2/3", 0.085]], "relaxed_in": "r²SCAN", "starting_structure": "a calculated one from the Open Quantum Materials Database"}, "ground_state": {"method": "r²SCAN", "program": "dft", "energy_above_hull_meV_per_atom": 0, "magnetic_order": "none"}, "notes_on_the_results": {"notes": ["HSE06 puts the valence top near k = (0.41, 0.18, 0.03), so the holes' masses may differ from these.", "The gap of these bands, 0.75 eV, is well under HSE06's with spin–orbit coupling, 1.64, so a light band's mass is probably too light."], "on_the_method": {"known_error": "These bands' gap is far from HSE06's, which our tests don't cover, and a light band's mass can then be off by a factor of two or more."}}, "run_times": {"this_property": ["r²SCAN single point with band energies, 4 runs (8 atoms, 300 k-points): from 4 s (bands at 1 k-point) to 14 s (bands at 190 k-points) on 4 vCPUs (AMD EPYC), summing to 36 s.", "r²SCAN single point with band energies, 3 runs (8 atoms, 300 k-points): from 4 s (bands at 242 k-points) to 18 s (bands at 320 k-points) on 16 vCPUs, summing to 31 s.", "BoltzTraP2, band interpolation and Boltzmann transport (8 atoms, 3 bands, 610 irreducible k-points): 61 s on 4 vCPUs (AMD EPYC).", "Together these used 15 vCPU-minutes."]}}